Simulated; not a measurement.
{"formula": "NaNp2F9", "space_group": "Pnma", "property": "refractive index and optical absorption", "method": {"name": "r²SCAN by independent particles, moved to HSE06's gap, without excitons, local fields, phonons or spin–orbit coupling", "program": "dft", "known_error": "We have no test on magnets, and in our tests on 54 other crystals with direct gaps over 1.2 eV, it missed the refractive index measured below the gap by 3% on average."}, "notes": ["Spin–orbit coupling, which is left out, splits a partly filled f shell, and may change the gap and this spectrum markedly.", "The onsets share the error of HSE06's gap. We have no test on such magnets, and in our tests on four magnetic dioxides of actinides HSE06 missed the measured gap by 0.3 eV on average.", "The remaining notes are on the crystal's structure and ground state.", "A partly filled 5f shell has several states in r²SCAN, and a calculation can end in one that is up to 0.1 eV per atom above the lowest, with another gap and another ranking of the magnetic orders.", "The ground state's moments on neptunium are the spins alone, without the orbital moments that spin–orbit coupling brings. The real moments on neptunium, and their order, may be quite different, or they may vanish.", "r²SCAN puts the filled 5f levels of neptunium too high and the empty ones too low, so the real gap may be much wider than r²SCAN's, as it was by 1.5 to 2 eV in our tests of three dioxides.", "With spin–orbit coupling a gap in r²SCAN is usually too narrow, so it needn't be nearer the real one than the gap without.", "r²SCAN can choose the wrong magnetic order, or give one to a crystal that really has none."], "caution": "Some of these results are doubtful; see the notes after them.", "structure": {"cell": {"a": 8.678, "b": 11.163, "c": 6.864}, "sites": [["Na", "4c", 0.1128, 0.25, 0.213], ["Np", "8d", 0.167, 0.0486, 0.6692], ["F", "4c", 0.1664, 0.25, 0.659], ["F", "8d", 0.0044, 0.6049, 0.5781], ["F", "8d", 0.0742, 0.5775, 0.2039], ["F", "8d", 0.1993, 0.1028, 0.9854], ["F", "8d", 0.216, 0.6103, 0.8627]], "relaxed_in": "r²SCAN", "starting_structure": "a measured one from the Crystallography Open Database"}, "values": {"refractive_index_at_long_wavelengths": 1.6, "electronic_permittivity": 2.57, "refractive_index_at_589_nm": 1.62, "refractive_index_at_589_nm_by_polarisation": {"along a": 1.64, "along b": 1.62, "along c": 1.61}, "birefringence_at_long_wavelengths": 0.023, "birefringence_at_589_nm": 0.029, "abbe_number": 40, "onset_of_direct_absorption_at_1_per_μm_eV": 3.85, "onset_above_band_gap_eV": 0.12, "onset_of_direct_absorption_at_10_per_μm_eV": 4.19, "direct_absorption_at_589_nm_per_μm": 0, "efficiency_of_an_ideal_solar_cell_0.5_μm_thick_by_direct_absorption_percent": 0.2}, "ground_state": {"method": "r²SCAN", "program": "dft", "energy_above_hull_meV_per_atom": 0, "magnetic_order": "ferromagnetic", "kind_of_order_is_decided_in_this_method": false}, "notes_on_the_results": {"notes": ["Every transition is moved up by 2.31 eV, which makes the least direct gap 3.73 eV, as in HSE06. That is also its band gap.", "The transition across r²SCAN's least direct gap, at Γ, is forbidden or nearly so: its Kane energy 2|p|²/m is under 0.01 eV. No transition at that point up to 3.0 eV higher has a mean Kane energy of 1 eV.", "The polarisations' onsets lie close together: their spread, from where one reaches 1 per μm to where all do, is 0.02 eV.", "Up to 11 eV, the mean ε₂, smoothed by 0.1 eV, has peaks of 0.71 at 4.2 eV, 1.6 at 7.9 eV and 1.5 at 9.5 eV.", "The shift exceeds the gap that it corrects, so the strength of the absorption near the edge is uncertain. Where that absorption is strong, the index is uncertain too, even at long wavelengths. In a magnet one shift for all transitions is crude, and those within an ion's own shell, which colour many such crystals, are missing. With Np, spin–orbit coupling could lower the edge by anything from almost nothing to about 1.2 eV, and no value from this spectrum is corrected for that. If p, d or f levels of Np form a band edge, spin–orbit coupling mixes them, which can brighten a weak or forbidden transition, though not one that parity forbids. r²SCAN misplaces the f levels of Np, so the transitions from or to them are unreliable.", "The remaining notes are on the crystal's structure and ground state.", "The crystal's relaxation moved far from the starting structure.", "The magnetic order is undecided, since the lowest states are too close to rank with confidence.", "The gap depends on the order: in r²SCAN and on the same k-points, another state, with opposed spins and no net moment, has a gap that is 0.15 eV wider.", "The ground state's band edges weren't searched for again with spin–orbit coupling, so its gap with that may be too wide."]}, "run_times": {"this_property": ["HSE06 single point with band energies, 2 runs (48 atoms, 12 k-points, bands at 6 k-points, spin-polarised): 19 to 24 min each on 32 vCPUs (AMD EPYC).", "PBEsol+U single point, 2 runs (48 atoms, 4 k-points, spin-polarised): 48 to 96 s each on 4 vCPUs (AMD EPYC).", "PBEsol+U search for the lowest filling of the orbitals (48 atoms, 4 k-points, spin-polarised, light settings): 5.7 min on 4 vCPUs (AMD EPYC).", "r²SCAN single point with independent-particle optics, 2 runs (48 atoms, 72 k-points, spin-polarised): 4.7 min (1 k-point for the optics, 157 empty bands) and 47 min (238 empty bands, k·p interpolation between the k-points) on 16 vCPUs (AMD EPYC).", "Together these used 37 vCPU-hours."]}}